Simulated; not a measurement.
{"formula": "Ba3Sb2O", "space_group": "Cmcm", "property": "electric field gradients and quadrupole couplings", "method": {"name": "r²SCAN+rVV10", "program": "dft", "known_error": "In our tests on 74 crystals, 83 quadrupole couplings of various elements lay typically 10% from the measured ones, and within 25% four times in five, though small ones can be far off."}, "notes": ["The gradients are for atoms at rest. Vzz is the tensor's principal value of largest size. A coupling is the size of eQVzz/h, for the isotope's tabulated quadrupole moment Q (Stone, IAEA, INDC(NDS)-0833, 2021). A site's number counts its element's sites in the structure's order.", "Spin–orbit coupling is left out, which can move the gradients at and beside Sb. In our tests it moved some heavy elements' by next to nothing, and Bi's in Bi₂Se₃ by over half.", "The remaining notes are on the crystal's structure and ground state.", "With spin–orbit coupling a gap in r²SCAN+rVV10 is usually too narrow, so it needn't be nearer the real one than the gap without."], "caution": "The crystal's structure or ground state is in some doubt; see the notes after the results.", "values": {"sites": {"Ba1": {"Vzz_1e21_V_per_m2": -18.0, "asymmetry": 0.29, "isotope": "137Ba", "quadrupole_coupling_size_MHz": 103, "highest_NQR_line_MHz": 52.0}, "Ba2": {"Vzz_1e21_V_per_m2": 5.09, "asymmetry": 0.0, "isotope": "137Ba", "quadrupole_coupling_size_MHz": 29.0, "highest_NQR_line_MHz": 14.5}, "Sb": {"Vzz_1e21_V_per_m2": 43.1, "asymmetry": 0.09, "Vzz_axis": "along a (towards a neighbouring Sb)", "isotope": "121Sb", "quadrupole_coupling_size_MHz": 565, "highest_NQR_line_MHz": 169}, "O": {"Vzz_1e21_V_per_m2": 0.48, "asymmetry": 0.62, "isotope": "17O", "quadrupole_coupling_size_MHz": 0.298, "highest_NQR_line_MHz": 0.084}}}, "structure": {"cell": {"a": 11.327, "b": 9.769, "c": 7.311}, "sites": [["Ba", "4c", 0, 0.1559, 0.25], ["Ba", "8e", 0.345, 0, 0], ["Sb", "8g", 0.1262, 0.816, 0.25], ["O", "4c", 0, 0.4182, 0.25]], "relaxed_in": "r²SCAN+rVV10", "starting_structure": "a calculated one from the Alexandria database"}, "ground_state": {"method": "r²SCAN+rVV10", "program": "dft", "energy_above_hull_meV_per_atom": 60, "magnetic_order": "none"}, "notes_on_the_results": {"notes": ["Among the atoms of Sb, Vzz lies along 2 different directions.", "By Löwdin's projections, Sb's p orbital along the axis of Vzz holds 0.94 electrons, and the two across it 1.42 each on average. These counts move charge from anions to cations, so they compare only between sites with like neighbours, and to about 0.03 electron. In our tests such counts followed large changes of a gradient, but not always those of about 10%.", "The remaining notes are on the crystal's structure and ground state.", "The crystal lies 60 meV per atom above another structure of this formula, a measured one (COD 2011977) in space group Pbam.", "In r²SCAN+rVV10, a gap as narrow as this crystal's is often half the real one, or less."]}, "run_times": {"this_property": ["r²SCAN+rVV10 single point with electric field gradients (12 atoms, 96 k-points): 27 s on 4 vCPUs (Intel Xeon).", "r²SCAN+rVV10 single point (12 atoms, 96 k-points): 35 s on 4 vCPUs (Intel Xeon).", "Together these used 4.1 vCPU-minutes."]}}